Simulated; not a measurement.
{"formula": "C24H26N4O4", "space_group": "P-1", "property": "band gap", "method": {"name": "HSE06, without phonons or spin–orbit coupling, but for the values that name the coupling", "program": "dft", "known_error": ""}, "notes": ["HSE06's band edges were sought on its k-mesh, at points where the ground state's bands lie at or near their edges, and where its own levels pointed to a narrower gap. So a place that symmetry doesn't fix is usually taken from those bands, and is only rough.", "Coordinates of k are in the reciprocal axes of the conventional cell."], "structure": {"cell": {"a": 8.012, "b": 7.888, "c": 9.003, "alpha": 108.22, "beta": 103.48, "gamma": 97.28}, "sites": [["C", "2i", 0.0288, 0.2235, 0.1309], ["C", "2i", 0.0707, 0.7732, 0.3855], ["C", "2i", 0.0991, 0.1326, 0.2331], ["C", "2i", 0.1271, 0.3024, 0.6837], ["C", "2i", 0.1428, 0.3509, 0.1008], ["C", "2i", 0.1623, 0.6733, 0.4895], ["C", "2i", 0.1579, 0.8136, 0.9425], ["C", "2i", 0.2784, 0.1683, 0.3057], ["C", "2i", 0.3214, 0.388, 0.1729], ["C", "2i", 0.3577, 0.75, 0.5518], ["C", "2i", 0.3907, 0.2975, 0.2768], ["C", "2i", 0.4258, 0.9398, 0.0004], ["H", "2i", 0.0127, 0.0325, 0.2557], ["H", "2i", 0.0977, 0.9186, 0.4609], ["H", "2i", 0.0917, 0.4217, 0.021], ["H", "2i", 0.1097, 0.6855, 0.5932], ["H", "2i", 0.1292, 0.765, 0.2854], ["H", "2i", 0.1374, 0.5275, 0.4184], ["H", "2i", 0.1567, 0.4444, 0.7663], ["H", "2i", 0.188, 0.3001, 0.5867], ["H", "2i", 0.1919, 0.2251, 0.7528], ["H", "2i", 0.3292, 0.0948, 0.383], ["H", "2i", 0.3875, 0.8976, 0.621], ["H", "2i", 0.4161, 0.7259, 0.4503], ["H", "2i", 0.4097, 0.4865, 0.15], ["O", "2i", 0.2641, 0.941, 0.9131], ["O", "2i", 0.4334, 0.6591, 0.6582], ["N", "2i", 0.2484, 0.7414, 0.0379], ["N", "2i", 0.4228, 0.8238, 0.076]], "relaxed_in": "r²SCAN+rVV10", "starting_structure": "a measured one from the Crystallography Open Database"}, "values": {"band_gap_eV": 3.32, "gap_type": "indirect, but nearly direct", "valence_top_at": "zone-boundary point k = (0, 0, 0.5)", "conduction_bottom_at": "zone-boundary point k = (0.5, 0.5, −0.5)", "least_direct_gap_eV": 3.34, "least_direct_gap_at": "near k = (−0.15, 0.17, 0.29)", "band_gap_with_spin_orbit_eV": 3.33}, "ground_state": {"method": "r²SCAN+rVV10", "program": "dft", "energy_above_hull_meV_per_atom": 222, "band_gap_eV": 2.6, "magnetic_order": "none"}, "notes_on_the_results": {"notes": ["The gap with spin–orbit coupling is HSE06's, plus the 0.01 eV that the coupling adds to the gap in r²SCAN on this structure.", "The remaining notes are on the crystal's structure and ground state.", "Its volume ends 7% smaller than in the measured structure from which it began. The calculation leaves out thermal and zero-point expansion."]}, "run_times": {"this_property": ["HSE06 single point with band energies (58 atoms, 3×3×3 k-mesh, bands at 8 k-points): 36 s on 32 vCPUs (Intel Xeon).", "r²SCAN single point, 2 runs (58 atoms): 7 s (3×3×3 k-mesh) and 17 s (80 k-points) on 16 vCPUs (AMD EPYC).", "r²SCAN single point with band energies, 3 runs (58 atoms, 3×3×3 k-mesh): from 10 s (bands at 15 k-points) to 25 s (bands at 107 k-points) on 16 vCPUs, summing to 50 s.", "r²SCAN+SOC single point with band energies (58 atoms, 3×3×3 k-mesh, with a search for the band edges over many further k-points): 35 s on 16 vCPUs (AMD EPYC).", "Together these used 48 vCPU-minutes.", "Of these, the runs added for a study of the band edges with spin–orbit coupling (methods run: r²SCAN, r²SCAN+SOC) used 29 vCPU-minutes.", "A calculation may also rest on runs that weren't added for it."]}}